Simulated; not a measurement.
{"formula": "MgRuGe2", "space_group": "Cmcm", "property": "Mössbauer parameters", "of": {"nucleus": "99Ru"}, "method": {"name": "r²SCAN", "program": "dft", "known_error": "In our tests its isomer shifts missed 11 measured ones by 0.06 mm/s on average, of a range of 1.9."}, "notes": ["The parameters are for atoms at rest. Velocities are for the γ ray of 89.4 keV. The coupling is eQVzz, for the excited level's tabulated quadrupole moment Q of +231 mb (Stone, IAEA, INDC(NDS)-0833, 2021).", "The isomer shift is against Ru metal, from the density at the nucleus by a straight line that is fitted to the measured shifts of 11 sites. Four of those are complex ions, which we calculated in salts of our own choice. We haven't compared this nucleus's calculated couplings with measured ones."], "values": {"sites": {"Ru": {"isomer_shift_mm_per_s": -0.44, "quadrupole_coupling_mm_per_s": 0.67, "Vzz_1e21_V_per_m2": 8.65, "asymmetry": 0.2, "Vzz_axis": "along a"}}}, "structure": {"cell": {"a": 3.263, "b": 9.833, "c": 7.929}, "sites": [["Mg", "4c", 0, 0.0493, 0.25], ["Ru", "4c", 0, 0.7753, 0.25], ["Ge", "8f", 0, 0.3647, 0.0307]], "relaxed_in": "r²SCAN", "starting_structure": "a calculated one from the Alexandria database"}, "ground_state": {"method": "r²SCAN", "program": "dft", "energy_above_hull_meV_per_atom": 62, "magnetic_order": "none"}, "notes_on_the_results": {"notes": ["By Löwdin's projections, Ru's d orbitals hold 7.64 electrons, and dxy + dx²−y² − (dxz + dyz)/2 − dz² is +0.09, with z along the axis of Vzz. These counts move charge from anions to cations, so they compare only between sites with like neighbours, and to about 0.03 electron. A positive imbalance makes Vzz more positive, but uneven p orbitals, which aren't counted, often outweigh it."]}, "run_times": {"this_property": ["r²SCAN single point with electric field gradients, 2 runs (8 atoms): 13 s (1,500 k-points) and 21 s (3,024 k-points) on 16 vCPUs (AMD EPYC).", "r²SCAN single point (8 atoms, 750 k-points): 35 s on 4 vCPUs (AMD EPYC).", "Together these used 11 vCPU-minutes."]}}